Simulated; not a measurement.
{"material": "amorphous SiO₂/largely crystalline HfO₂ with an oxide layer of 75% Tm and 25% Po", "family": "dipole layers between amorphous silica and largely crystalline hafnia", "design": {"dopant": "Po", "codopant": "Tm", "share": 75}, "added_cations_1e14_per_cm2": {"Po": 1.81, "Tm": 5.44}, "method": "Learned potentials made this structure. NEP89 quenched the two films, and PET-MAD relaxed them, and then, with every mass set to 25 u, melted the middle of the stack at 5000 K, held it at 3200 K for 4.5 ps, cooled it to 1400 K in 9 ps and then to 100 K, and relaxed it. r²SCAN in our DFT code at 500 eV (PAW, Γ point, dipole correction) then relaxed it for up to 12 steps, towards 0.12 eV/Å. Atoms tagged 0 stayed where the potentials put them, and those tagged 2 moved as one body. The undoped stacks' and crystalline oxides' values were calculated beforehand in our DFT code, with the same PAW files. A threshold shift is the vacuum step of a blank, which is the same stack with a layer of HfO₂, less this stack's. The learned potential is poor for open 4f shells, so it melted Lu in place of Tm, and only the DFT relaxation tells the two apart. There Tm is trivalent, with its 4f electrons held in the core, so their levels are left out of the gap.", "check_against_measurements": "This method missed its check: for six elements, differences between mean shifts were 0.32 V off, where 0.25 was allowed and predicting no change gives 0.44. That supports a large change's direction, and not its size. The other quantities are unchecked. No measured shift was compared for Po. No measured shift was compared for Tm.", "limits": "There is no silicon channel, gate metal or fixed charge, and the layer was put at the interface by hand. The potentials have no explicit long-range electrostatics. PET-MAD's energies favour large dipoles more than r²SCAN's do, so it probably exaggerates differences between layers. The slab's free faces can set its gap. The melt's height is fixed by an assumed volume for each oxide, which the added thickness mostly repeats.", "note": "This is one small glass. Its step scatters from glass to glass by 0.6 to 1.2 V, depending on the layer, so only the mean of many is a prediction. A state's shares are as our DFT code divides it among the atoms, and another division would give other shares.", "caution": "Some of these results are doubtful; see the notes after them.", "zero_of_the_shifts": "The blank only adds HfO₂ to HfO₂, which should shift nothing, yet its vacuum step lies 0.26 ± 0.05 V from that of the stack with no layer, for an unknown cause. So the zero of these shifts is unsure by about that much, and those from the blank were mostly more negative than the measured ones.", "threshold_shift_of_all_cells_V": {"mean": -0.529, "standard_error": 0.073, "cells": 125, "mean_from_the_stack_with_no_layer": -0.262}, "r2SCAN": {"vacuum_step_hafnia_less_silica_eV": -0.888, "slab_gap_eV": 3.722, "highest_filled_state_shares": {"O": 0.92, "Si": 0.0, "Hf": 0.04, "Po": 0.04, "Tm": 0.0}, "lowest_empty_state_shares": {"O": 0.48, "Si": 0.02, "Hf": 0.05, "Po": 0.42, "Tm": 0.03}, "threshold_shift_V": -0.973, "largest_force_left_eV_per_angstrom": 0.104, "dopants": {"Po": {"effective_coordination_number": 4.35, "oxygen_bond_angstrom": 2.132, "share_of_its_oxygens_on_Si": 0.1, "share_of_its_oxygens_on_Hf": 0.8}, "Tm": {"effective_coordination_number": 5.02, "oxygen_bond_angstrom": 2.194, "share_of_its_oxygens_on_Si": 0.52, "share_of_its_oxygens_on_Hf": 0.57}}, "Si_O_Si_bridges": 40, "oxygens_on_one_Si": 16, "O_O_bonds": 0}, "structure_from_the_learned_potentials": {"cell_angstrom": [10.5, 10.5, 29.0], "elements": "O O O O Si O Si O O O O O Si O O Si Si Si O Si Si O O O Si O Si O O Si O O O Si O O O O O Si Si O O Si O O O O O Si Si O O O O O O Si Si O Si O O O Si Si O O Si O O Si O Hf Hf O O O O O O O O O O O O Hf O O Hf Hf O O O Hf Hf O O Hf O Hf Hf O Hf Hf Hf Hf O O Hf O Hf O O O O O O O O O O Hf O O O O Hf Hf Hf Hf O O O O Hf O Hf O O Hf O O O O Po O O Po O O O Tm Tm O Tm Tm O O O Tm O Tm O", "tags": "010011110010000101000110111100010010000011101100100010111111000110101101212112222211122112221222111211121121112222121111211121222112122222212111111111111111111111111", "positions_angstrom": [[7.958, 3.794, 7.658], [6.255, 9.014, 10.103], [5.118, 6.359, 5.358], [9.864, 5.05, 6.107], [2.881, 9.799, 9.546], [0.701, 2.838, 9.752], [2.748, 4.904, 10.967], [5.969, 1.286, 11.032], [9.252, 0.925, 7.809], [0.346, 1.408, 5.676], [3.872, 4.985, 12.128], [6.62, 9.999, 7.672], [1.799, 3.466, 8.62], [5.679, 4.941, 7.447], [5.818, 0.955, 5.499], [9.357, 8.655, 14.277], [1.825, 1.175, 6.354], [6.745, 10.346, 10.943], [1.164, 7.209, 6.565], [4.845, 2.131, 6.05], [5.746, 4.946, 5.814], [6.227, 3.623, 9.734], [6.283, 3.442, 12.514], [1.703, 10.051, 6.359], [0.973, 1.353, 10.452], [1.223, 3.472, 14.742], [8.442, 6.666, 12.172], [9.154, 2.604, 13.95], [5.318, 7.782, 7.687], [0.31, 5.913, 7.139], [3.46, 8.271, 6.013], [1.444, 4.582, 11.895], [8.858, 8.914, 8.838], [5.643, 9.071, 8.621], [2.754, 8.973, 10.954], [2.117, 8.838, 8.438], [7.311, 4.863, 5.349], [4.976, 3.59, 5.298], [1.847, 2.175, 7.642], [2.095, 8.552, 6.84], [9.563, 7.54, 9.475], [1.981, 5.349, 19.103], [0.064, 0.167, 9.863], [9.296, 1.217, 6.18], [9.255, 7.907, 12.87], [2.983, 3.937, 9.639], [4.357, 10.012, 8.939], [9.771, 6.56, 8.164], [8.598, 6.795, 10.529], [6.4, 3.652, 8.131], [5.002, 7.804, 6.087], [8.697, 2.614, 5.604], [0.406, 7.827, 10.376], [8.28, 0.032, 5.63], [7.834, 9.184, 14.738], [6.5, 0.907, 14.298], [2.555, 6.403, 10.354], [9.155, 10.476, 9.114], [6.5, 9.826, 13.974], [3.892, 3.815, 15.022], [6.719, 10.214, 6.034], [3.318, 1.574, 5.776], [5.481, 2.404, 7.56], [0.671, 1.619, 12.018], [1.105, 4.019, 19.001], [8.514, 4.124, 6.161], [2.437, 0.802, 9.99], [6.064, 8.851, 5.41], [6.716, 2.781, 11.051], [6.891, 6.772, 12.507], [1.253, 4.799, 7.871], [1.825, 7.61, 11.156], [6.239, 2.326, 21.879], [7.201, 2.747, 14.242], [7.704, 2.323, 23.271], [0.009, 9.762, 14.18], [9.48, 6.051, 17.543], [0.986, 5.826, 21.882], [0.986, 9.33, 21.878], [0.989, 2.329, 21.888], [8.962, 9.339, 21.681], [3.75, 7.58, 23.638], [8.742, 1.972, 17.978], [10.224, 0.578, 20.033], [6.139, 2.352, 18.813], [6.556, 4.072, 23.701], [3.713, 9.34, 21.682], [9.131, 9.339, 19.496], [1.041, 1.3, 16.449], [3.748, 4.078, 23.648], [5.126, 7.574, 22.172], [7.708, 5.823, 23.27], [5.074, 9.162, 14.388], [1.311, 7.579, 23.691], [8.964, 2.327, 21.689], [5.12, 0.576, 22.171], [2.657, 2.29, 15.685], [8.426, 9.582, 17.495], [4.673, 5.681, 17.522], [10.37, 0.579, 22.173], [4.899, 0.51, 20.089], [4.51, 7.621, 16.412], [4.115, 9.272, 19.29], [6.561, 7.574, 23.697], [3.872, 5.919, 19.425], [0.932, 0.777, 18.382], [7.709, 9.328, 23.268], [4.031, 2.184, 19.395], [2.66, 8.533, 15.802], [3.078, 7.66, 18.25], [2.458, 5.826, 23.268], [6.236, 9.325, 21.882], [2.457, 2.327, 23.276], [8.996, 4.078, 23.645], [6.53, 4.582, 14.941], [1.304, 0.576, 23.7], [1.899, 2.627, 19.266], [1.268, 5.958, 15.734], [10.268, 4.157, 19.933], [7.629, 4.417, 19.665], [8.995, 0.576, 23.646], [10.127, 7.561, 20.099], [4.558, 4.078, 19.969], [8.102, 7.719, 16.905], [6.553, 0.576, 23.697], [6.88, 9.72, 12.406], [3.746, 0.579, 23.644], [1.308, 4.08, 23.702], [10.373, 7.579, 22.169], [5.262, 4.03, 16.46], [8.885, 5.937, 19.572], [10.372, 4.076, 22.177], [5.151, 9.241, 17.63], [8.963, 5.829, 21.685], [9.0, 7.58, 23.638], [3.716, 5.824, 21.685], [2.457, 9.331, 23.266], [3.713, 2.331, 21.69], [5.12, 4.072, 22.176], [3.93, 2.557, 17.307], [6.237, 5.822, 21.886], [8.007, 2.494, 19.768], [4.905, 7.535, 20.081], [2.621, 0.866, 14.318], [2.774, 0.267, 18.778], [8.076, 0.355, 10.215], [7.004, 0.789, 17.57], [7.844, 7.543, 18.946], [6.712, 2.607, 16.254], [10.224, 4.701, 15.927], [6.442, 7.193, 16.152], [1.946, 7.45, 12.783], [8.307, 2.816, 11.055], [2.427, 5.4, 13.87], [1.211, 7.757, 17.097], [4.109, 6.521, 14.667], [2.965, 9.217, 13.902], [5.554, 5.525, 13.319], [0.341, 9.368, 18.187], [9.697, 7.71, 15.58], [7.583, 0.315, 19.606], [9.974, 3.599, 11.943], [9.134, 5.322, 12.746], [0.352, 1.264, 14.133], [0.663, 3.76, 17.438]]}, "structure_after_r2SCAN": {"cell_angstrom": [10.5, 10.5, 29.0], "elements": "O O O O Si O Si O O O O O Si O O Si Si Si O Si Si O O O Si O Si O O Si O O O Si O O O O O Si Si O O Si O O O O O Si Si O O O O O O Si Si O Si O O O Si Si O O Si O O Si O Hf Hf O O O O O O O O O O O O Hf O O Hf Hf O O O Hf Hf O O Hf O Hf Hf O Hf Hf Hf Hf O O Hf O Hf O O O O O O O O O O Hf O O O O Hf Hf Hf Hf O O O O Hf O Hf O O Hf O O O O Po O O Po O O O Tm Tm O Tm Tm O O O Tm O Tm O", "tags": "010011110010000101000110111100010010000011101100100010111111000110101101212112222211122112221222111211121121112222121111211121222112122222212111111111111111111111111", "positions_angstrom": [[7.958, 3.794, 7.658], [6.298, 8.993, 10.066], [5.118, 6.359, 5.358], [9.864, 5.05, 6.107], [2.879, 9.814, 9.531], [0.695, 2.838, 9.726], [2.8, 4.966, 10.819], [5.996, 1.25, 10.951], [9.252, 0.925, 7.809], [0.346, 1.408, 5.676], [3.91, 5.022, 11.97], [6.62, 9.999, 7.672], [1.799, 3.466, 8.62], [5.679, 4.941, 7.447], [5.818, 0.955, 5.499], [9.372, 8.583, 14.063], [1.825, 1.175, 6.354], [6.788, 10.325, 10.894], [1.164, 7.209, 6.565], [4.845, 2.131, 6.05], [5.746, 4.946, 5.814], [6.221, 3.627, 9.726], [6.199, 3.382, 12.469], [1.703, 10.051, 6.359], [0.994, 1.346, 10.402], [1.25, 3.481, 14.401], [8.446, 6.611, 12.073], [9.182, 2.657, 13.914], [5.318, 7.782, 7.687], [0.31, 5.913, 7.139], [3.46, 8.271, 6.013], [1.457, 4.665, 11.692], [8.858, 8.914, 8.838], [5.643, 9.071, 8.621], [2.719, 8.992, 10.942], [2.117, 8.838, 8.438], [7.311, 4.863, 5.349], [4.976, 3.59, 5.298], [1.847, 2.175, 7.642], [2.095, 8.552, 6.84], [9.534, 7.526, 9.446], [1.846, 5.367, 18.616], [0.138, 0.141, 9.776], [9.296, 1.217, 6.18], [9.253, 7.92, 12.623], [3.032, 3.931, 9.557], [4.357, 10.012, 8.939], [9.771, 6.56, 8.164], [8.586, 6.684, 10.436], [6.4, 3.652, 8.131], [5.002, 7.804, 6.087], [8.697, 2.614, 5.604], [0.384, 7.82, 10.309], [8.28, 0.032, 5.63], [7.828, 8.992, 14.589], [6.694, 0.805, 14.225], [2.602, 6.462, 10.19], [9.191, 10.465, 9.104], [6.52, 9.746, 13.885], [3.982, 3.886, 14.776], [6.719, 10.214, 6.034], [3.318, 1.574, 5.776], [5.481, 2.404, 7.56], [0.639, 1.615, 11.941], [0.984, 4.014, 18.599], [8.514, 4.124, 6.161], [2.475, 0.83, 9.973], [6.064, 8.851, 5.41], [6.696, 2.762, 11.021], [6.906, 6.703, 12.431], [1.253, 4.799, 7.871], [1.806, 7.597, 11.043], [6.155, 2.293, 21.512], [7.222, 2.719, 14.13], [7.62, 2.291, 22.904], [-0.035, 9.731, 13.997], [9.346, 5.987, 17.198], [0.902, 5.794, 21.515], [0.902, 9.298, 21.511], [0.905, 2.296, 21.521], [8.878, 9.306, 21.314], [3.666, 7.547, 23.27], [8.628, 1.877, 17.643], [10.151, 0.558, 19.682], [6.017, 2.328, 18.506], [6.472, 4.039, 23.334], [3.629, 9.308, 21.315], [9.059, 9.315, 19.134], [1.103, 1.342, 16.133], [3.664, 4.045, 23.281], [5.042, 7.542, 21.805], [7.624, 5.79, 22.903], [5.07, 9.173, 14.318], [1.227, 7.546, 23.323], [8.88, 2.294, 21.322], [5.036, 0.544, 21.804], [2.716, 2.322, 15.304], [8.301, 9.546, 17.166], [4.6, 5.693, 17.25], [10.286, 0.546, 21.806], [4.833, 0.484, 19.738], [4.441, 7.631, 16.17], [4.013, 9.251, 19.021], [6.477, 7.541, 23.33], [3.741, 5.905, 19.103], [0.864, 0.787, 18.047], [7.625, 9.295, 22.9], [3.926, 2.155, 19.075], [2.572, 8.534, 15.589], [3.004, 7.671, 17.991], [2.374, 5.794, 22.9], [6.152, 9.293, 21.515], [2.373, 2.295, 22.909], [8.912, 4.045, 23.278], [6.629, 4.562, 14.876], [1.22, 0.543, 23.333], [1.812, 2.652, 18.9], [1.268, 5.904, 15.528], [10.2, 4.158, 19.596], [7.54, 4.375, 19.268], [8.911, 0.543, 23.279], [10.07, 7.533, 19.711], [4.44, 4.065, 19.607], [8.028, 7.666, 16.562], [6.469, 0.544, 23.329], [6.863, 9.642, 12.326], [3.662, 0.546, 23.277], [1.224, 4.047, 23.335], [10.289, 7.546, 21.802], [5.273, 3.983, 16.333], [8.78, 5.904, 19.217], [10.288, 4.043, 21.809], [5.092, 9.252, 17.368], [8.879, 5.796, 21.318], [8.916, 7.547, 23.271], [3.632, 5.791, 21.318], [2.373, 9.298, 22.899], [3.629, 2.298, 21.323], [5.036, 4.04, 21.809], [3.859, 2.528, 16.995], [6.153, 5.789, 21.518], [7.902, 2.441, 19.406], [4.83, 7.497, 19.738], [2.643, 0.83, 14.029], [2.669, 0.251, 18.523], [8.168, 0.335, 10.263], [6.857, 0.673, 17.309], [7.765, 7.524, 18.611], [6.586, 2.486, 16.038], [10.159, 4.736, 15.576], [6.354, 7.124, 15.882], [1.876, 7.39, 12.65], [8.287, 2.816, 11.083], [2.397, 5.406, 13.68], [1.138, 7.678, 16.878], [4.034, 6.624, 14.401], [2.958, 9.158, 13.683], [5.543, 5.486, 13.276], [0.239, 9.394, 17.802], [9.716, 7.588, 15.311], [7.482, 0.266, 19.321], [10.029, 3.607, 11.866], [9.19, 5.327, 12.735], [0.32, 1.233, 14.047], [0.416, 3.696, 17.101]]}, "notes_on_the_results": {"known_limit": "Where our DFT code holds a lanthanide's 4f shell in the core, it uses pslibrary's PAW files with an added f projector. That projector was set by agreement with VASP, so a repeat in VASP isn't wholly independent. "}, "run_times": ["melt and quench of 2 cells with the learned potential PET-MAD, 64 runs (165 atoms): 2,279 to 7,648 s each on 4 vCPUs (AMD EPYC, Intel Xeon).", "r²SCAN relaxation in our DFT code, 127 runs (165 atoms): 363 to 1,879 s each on 16 vCPUs (AMD EPYC, Intel Xeon).", "HSE06 single point in our DFT code, 4 runs (165 atoms): 775 to 1,304 s each on 16 vCPUs (AMD EPYC, Intel Xeon)."]}